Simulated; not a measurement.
{"formula": "Hf3Si2", "space_group": "P4/mbm", "property": "relaxed structure and ground state", "method": {"name": "LDA", "program": "dft", "in_general": "The crystal is relaxed with density functional theory in a plane-wave PAW code, using LDA, the local density approximation, with spin. DFT starts from a learned potential's guess (PET-MAD or PET-OMat) where that lies near the starting structure, and from the starting structure too where the guess goes far. A few collinear magnetic orders are tried wherever a moment survives, and the relaxation keeps the starting symmetry unless such an order lowers it. All this is at 0 K, for perfectly ordered crystals, without zero-point energy, spin–orbit coupling, a Hubbard U or long-range dispersion forces.", "caveats": ["Its PAW files were made for PBE, and in tests two programs' LDA formation energies typically differed by 0.01 eV per atom, and by 0.02 in oxides."]}, "structure": {"cell": {"a": 6.924, "c": 3.568}, "sites": [["Hf", "2a", 0, 0, 0], ["Hf", "4h", 0.1743, 0.6743, 0.5], ["Si", "4g", 0.3764, 0.8764, 0]], "relaxed_in": "LDA", "starting_structure": "a calculated one from the Materials Project", "before_relaxation": {"space_group": "P4/mbm", "cell": {"a": 6.99, "c": 3.663}, "sites": [["Hf", "2a", 0, 0, 0], ["Hf", "4h", 0.1732, 0.6732, 0.5], ["Si", "4g", 0.3764, 0.8764, 0]]}}, "values": {"volume_Å3_per_atom": 17.11, "density_g_per_cm3": 11.49, "formation_energy_eV_per_atom": -0.868, "band_gap_eV": 0.0, "magnetic_order": "none"}, "notes_on_the_results": {"notes": ["Relaxed Hf₃Si₂: space group P4/mbm, 10 atoms in the primitive cell, 17.11 Å³ per atom, 11.49 g/cm³", "Neighbours: Hf1 has 4 Si at 2.74 Å and 10 Hf (8 at 3.12 and 2 at 3.57 Å). Hf2 has 6 Si (2 at 2.66 and 4 at 2.75 Å) and 11 Hf at 3.12 to 3.62 Å. Si has 1 Si at 2.42 Å and 8 Hf (2 at 2.66, 2 at 2.74 and 4 at 2.75 Å).", "Formation energy: −0.868 eV per atom, from hcp Hf (space group P6_3/mmc) and Si (space group Fd-3m).", "Magnetism: no moments. No lower state came from starting with parallel spins.", "Band gap (LDA): none, so it is a metal. The density of states at the Fermi level, averaged over about 0.1 eV, is 0.69 per eV per atom."]}, "run_times": {"this_calculation": ["LDA single point, 5 runs (10 atoms): from 7 s (180 k-points, spin-polarised, light settings) to 17 s (504 k-points) on 4 vCPUs (AMD EPYC), summing to 54 s.", "LDA relaxation (10 atoms, 216 k-points, 6 steps): 16 s on 4 vCPUs (AMD EPYC).", "LDA relaxation (10 atoms, 504 k-points, 4 steps): 10 s on 16 vCPUs (AMD EPYC).", "LDA single point with band energies (10 atoms, 252 k-points, bands at 138 k-points): 25 s on 4 vCPUs (AMD EPYC).", "Together these used 9.0 vCPU-minutes."]}}